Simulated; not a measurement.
{"formula": "Sc2NiPt9", "space_group": "P4/mmm", "property": "magnetic moments under pressure", "method": {"name": "r²SCAN, from cells of slightly less and more volume with the shape and atoms relaxed, at 0 K", "program": "dft", "known_error": "In our tests of r²SCAN on three strongly magnetic metals, the net moment's fall with pressure was within 12% of the measured one in two of them, but three times too small in YFe₂, and in 29 crystals whose d ln m/d ln V was 1 or more, another meta-GGA found no magnetic order in half, and typically differed by a factor of two in the rest."}, "notes": ["The values leave out spin–orbit coupling.", "The remaining notes are on the crystal's structure and ground state.", "r²SCAN can give a metal moments that are too large, or that the real one lacks, and can choose the wrong order."], "values": {"log_moment_slope_with_log_volume": 1.18, "hydrostatic_bulk_modulus_GPa": 223}, "structure": {"cell": {"a": 3.939, "c": 11.845}, "sites": [["Sc", "2g", 0, 0, 0.3289], ["Ni", "1a", 0, 0, 0], ["Pt", "1c", 0.5, 0.5, 0], ["Pt", "2e", 0, 0.5, 0.5], ["Pt", "2h", 0.5, 0.5, 0.3311], ["Pt", "4i", 0, 0.5, 0.1614]], "relaxed_in": "r²SCAN", "starting_structure": "a calculated one from the Alexandria database"}, "ground_state": {"method": "r²SCAN", "program": "dft", "energy_above_hull_meV_per_atom": 19, "magnetic_order": "antiferromagnetic"}, "notes_on_the_results": {"notes": ["With 2% less and more volume (steps of 0.02 in ln V), and the shape and atoms relaxed, in the same magnetic order, the pressure changes by +4.69 and −4.25 GPa, which is a bulk modulus of 223 GPa. Each 1% of volume changes a by 0.33% and c by 0.33%.", "The integral of the spin density's size, which is 0.13 μB per atom, changes by −2.63% when squeezed and by +2.09% when stretched, so d ln m/d ln V is 1.18."]}, "run_times": {"this_property": ["r²SCAN relaxation in a fixed cell, 6 runs (24 atoms, 280 k-points, spin-polarised): from 64 s (2 steps) to 3.8 min (3 steps) on 16 vCPUs, summing to 14 min."]}}